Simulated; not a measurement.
{"material": "amorphous Ge₂₂Se₅₃Te₂₅", "nominal_atomic_percent": {"Ge": 22.0, "Se": 53.0, "Te": 25.0}, "how_its_cells_were_made": "A learned potential (a NEP) cooled 6 melts of about 100 atoms (starting temperature 1200 K) at 0.7 K/ps, under 0.3 GPa, and another, PET-MAD, annealed them. VASP, in r²SCAN+rVV10 without spin, then relaxed each glass's atoms and volume at 0 K. The melts were cooled under a load, which was chosen to bring six trial glasses near their measured densities. So fast a quench leaves more disorder than a real glass has, and the composition may really crystallise or unmix.", "cell": "Number 6 of 6. One cell's values scatter about the glass's.", "atoms_in_the_cell": {"Ge": 22, "Se": 53, "Te": 25}, "structure": {"method": "A learned potential's quench, last relaxed in r²SCAN+rVV10 by our DFT code.", "cubic_cell_side_angstrom": 14.872, "positions_angstrom": {"Ge": [[0.66, 12.93, 6.43], [0.55, 5.91, 9.36], [0.64, 6.27, 3.21], [8.04, 10.32, 10.09], [2.37, 6.8, 6.56], [8.72, 2.23, 10.34], [1.56, 4.13, 11.62], [5.51, 10.96, 11.63], [3.33, 5.81, 14.14], [14.22, 1.33, 6.68], [3.29, 12.23, 8.99], [3.58, 14.28, 0.24], [6.92, 7.59, 2.45], [4.07, 2.39, 13.14], [2.83, 0.67, 7.52], [5.31, 8.86, 14.51], [5.65, 1.86, 5.65], [12.82, 2.11, 3.64], [6.17, 0.18, 2.59], [7.3, 3.92, 8.1], [12.25, 5.28, 2.03], [9.97, 7.16, 4.17]], "Se": [[2.14, 4.35, 2.98], [7.2, 12.43, 10.85], [3.9, 2.72, 6.99], [2.45, 1.96, 11.46], [5.06, 4.55, 13.13], [13.38, 5.8, 4.07], [9.89, 9.93, 11.57], [6.02, 14.48, 6.19], [9.12, 2.44, 12.7], [5.09, 9.08, 2.04], [0.14, 2.09, 4.57], [9.46, 4.14, 9.09], [5.0, 11.56, 7.57], [10.0, 0.27, 10.11], [12.76, 3.04, 1.44], [6.47, 2.22, 9.54], [12.35, 14.67, 3.25], [0.95, 12.09, 8.64], [3.37, 8.08, 13.39], [13.41, 13.97, 6.57], [7.41, 0.62, 0.63], [1.53, 13.14, 14.67], [0.58, 5.34, 7.05], [6.19, 6.05, 8.13], [11.06, 8.85, 2.87], [1.19, 4.9, 13.84], [5.88, 0.98, 12.59], [4.47, 14.01, 12.88], [7.09, 7.49, 13.85], [2.72, 8.62, 8.04], [12.56, 2.81, 7.45], [7.73, 7.8, 4.66], [8.56, 10.3, 7.78], [2.45, 14.22, 5.6], [14.28, 4.21, 10.59], [3.27, 1.78, 0.43], [4.58, 13.32, 2.16], [5.54, 11.13, 14.01], [6.05, 5.36, 2.17], [0.72, 7.41, 1.2], [3.22, 11.3, 11.17], [4.07, 14.48, 9.21], [9.96, 5.21, 2.77], [13.89, 14.42, 1.45], [0.46, 9.23, 11.54], [0.65, 10.86, 5.3], [7.53, 3.31, 5.82], [6.17, 8.94, 10.56], [2.71, 5.75, 10.31], [11.66, 11.38, 0.57], [1.84, 7.86, 4.5], [4.96, 2.06, 3.4], [0.87, 1.6, 8.46]], "Te": [[10.51, 11.99, 7.8], [10.93, 10.69, 4.73], [10.73, 7.58, 11.0], [11.02, 2.75, 5.43], [13.5, 1.23, 12.76], [11.51, 3.27, 12.34], [1.45, 10.93, 1.13], [12.8, 6.75, 14.78], [4.91, 9.1, 6.69], [14.18, 14.28, 10.78], [12.55, 9.09, 6.31], [9.7, 0.06, 1.72], [12.45, 12.17, 11.15], [9.5, 12.19, 1.88], [14.36, 11.16, 3.03], [12.45, 13.63, 14.37], [10.8, 6.98, 6.64], [9.72, 14.58, 7.62], [10.37, 6.15, 13.28], [4.83, 5.94, 5.98], [8.72, 8.39, 0.75], [7.88, 14.26, 4.4], [3.59, 6.24, 1.92], [14.48, 8.32, 9.32], [13.39, 10.17, 12.87]]}}, "density": {"method": "The volume that VASP's r²SCAN+rVV10 gave after the learned potential's quench.", "known_error": "It was about 4% under the measured density in 32 chalcogenide glasses and films.", "g_per_cm3": 4.53}, "thermal_conductivity": {"method": "Calculated by the harmonic theory of Allen and Feldman, in r²SCAN+rVV10 without spin, by our plane-wave PAW DFT code. That relaxed the cell's atoms again at its volume, to 0.003 eV/Å, and found its force constants by perturbation theory, at 300 eV and Γ. They were interpolated to 4×4×4 wavevectors, with the long-ranged forces of the Born charges. A mode's diffusivity sums its couplings to the others by the heat flux, and we gave that sum's delta function a Gaussian's standard deviation of 0.35 meV, which is four spacings of the lower half of the modes. The modes have Bose–Einstein statistics, and the structure is frozen at every temperature. Anharmonicity, the long free paths of sound waves, any electrons' heat and a film's interfaces are left out.", "known_error": "It usually reads low, and it failed its check on changes. For about 35 chalcogenide glasses and films at room temperature, it gave a median of about 0.75 of the measured value, and 0.6 to 1.15 for eight in ten. Most bulk selenides read about 0.7, as did Ge₂Sb₂Te₅, the best-measured film, while one laboratory's films and two Te-rich glasses mostly read high. It followed the changes among bulk Ge–Ga–Se glasses, but among like tellurides it did worse than assuming none. Other temperatures are unchecked, and many such glasses soften or crystallise below 600 K.", "at_300_k_w_per_m_k": 0.125, "along_x_y_and_z_at_300_k_w_per_m_k": [0.121, 0.123, 0.132], "by_temperature_w_per_m_k": {"100 K": 0.115, "150 K": 0.121, "200 K": 0.123, "250 K": 0.125, "300 K": 0.125, "400 K": 0.126, "500 K": 0.126, "600 K": 0.127}}, "dielectric_response": {"method": "Perturbation theory in r²SCAN+rVV10 by our DFT code, on one shifted k-point, with the ions' part from the harmonic modes at Γ. One soft mode can dominate that part in a cell.", "known_error": "These weren't checked against measurements, and defect levels in a quenched cell's gap can inflate them. In 99 chalcogenide cells the electronic constant was a median 6% above that of a method in VASP, and the static one 9%. In this cell, the program warned that the k-points may be too few for this response.", "electronic_dielectric_constant": 8.1, "static_dielectric_constant": 11.9, "mean_born_charges_e": {"Ge": 2.49, "Se": -1.24, "Te": 0.45}}, "run_times": ["r²SCAN+rVV10 relaxation, perturbation theory with a field and Allen–Feldman sums in our DFT code (100 atoms): 3,204 s on 16 vCPUs (AMD EPYC)."]}